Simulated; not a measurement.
{"formula": "Sc2RhPt", "space_group": "P4/mmm", "property": "orbital make-up of the electronic states", "method": {"name": "r²SCAN, with Löwdin's projections of the states", "program": "our DFT code", "known_error": "In our tests on 61 crystals, our DFT code and VASP agreed within 0.05 eV on a centre and 1 point on a share nine times in ten, but another choice of orbitals often changes a share by 10 to 60% of itself, and typically moves a centre by 0.1 eV, or by 0.3 for an early metal's d and 0.7 for a metal's p."}, "notes": ["Our DFT code projects the states on free atoms' orbitals, made orthogonal by Löwdin's method, and our own script averages over energy, so counts and shares are approximate.", "A shell's centre is the mean energy of the middle 80% of its filled states, over all its element's atoms, and its marks are the means around their 10% and 90% points. Its count includes its share of the bonds, so a formally empty shell has one too.", "Energies are from the Fermi level, and states are counted down to −12 eV, or −17 for Sc 3d. A shell may have gaps between its marks, so its centre is a mean and needn't be a level. Weight in a distant band can pull a mark far out, and the centre too.", "Densities of states are of both spins, and are converged to about 5%, except beside narrow peaks and in dips. Those at the Fermi level are averaged over about 0.1 eV, so beside a steep edge they take in its tail.", "The rest of the states lies in shells that aren't named, such as most elements' outer s, or in no orbital, as between the atoms. Most metals' empty p shells aren't projected on, so their neighbours' counts and shares take in part of that weight.", "The d shell of Sc is wide enough to take in part of the neighbours' states, so its weight in the filled states and at the Fermi level can be too high.", "These states are calculated without spin–orbit coupling, which would split Pt 5d."], "caution": "The crystal's structure or ground state is in some doubt; see the notes after the results.", "structure": {"cell": {"a": 4.616, "c": 3.219}, "sites": [["Sc", "2e", 0, 0.5, 0.5], ["Rh", "1a", 0, 0, 0], ["Pt", "1c", 0.5, 0.5, 0]], "relaxed_in": "r²SCAN", "starting_structure": "a calculated one from the Alexandria database"}, "values": {"filled_shells": {"Sc 3d": {"electrons_per_atom": 1.8, "centre_eV": -2.95, "lower_mark_eV": -5.0, "upper_mark_eV": -0.6}, "Rh 4d": {"electrons_per_atom": 8.5, "centre_eV": -2.8, "lower_mark_eV": -4.2, "upper_mark_eV": -1.7}, "Pt 5d": {"electrons_per_atom": 9.0, "centre_eV": -4.07, "lower_mark_eV": -5.0, "upper_mark_eV": -2.4}}, "states_at_the_fermi_level_per_eV_per_atom": 0.47, "mean_states_per_eV_per_atom_in_ranges_from_the_fermi_level": {"−1.5 to 0 eV": 0.38, "−0.3 to 0 eV": 0.48, "0 to 0.3 eV": 0.58, "0 to 1.5 eV": 0.94}, "shares_at_the_fermi_level_percent": {"Sc 3d": 38, "Rh 4d": 21, "Pt 5d": 13, "the rest": 27}, "states_at_the_fermi_level_per_eV_per_atom_of_its_element": {"Sc 3d": 0.36, "Rh 4d": 0.4, "Pt 5d": 0.25}}, "ground_state": {"method": "r²SCAN", "program": "our DFT code", "energy_above_hull_meV_per_atom": 20, "magnetic_order": "none"}, "notes_on_the_results": {"notes": ["Within 1.5 eV of the Fermi level the density of states, per eV and atom and averaged over about 0.1 eV, is highest (1.75) at the upper end of that range. Within 1.5 eV of the Fermi level it is lowest (0.25) at −0.75 eV.", "The remaining notes are on the crystal's structure and ground state.", "Another structure of this formula, one from Alexandria in space group P4/mmm too but with its atoms arranged differently, lies 5 meV per atom below the crystal."]}, "run_times": {"this_property": ["Our DFT code, r²SCAN single point with density of states (4 atoms, 704 k-points, 3,920-point k-mesh for the density of states): 42 s on 4 vCPUs (Intel Xeon)."]}}